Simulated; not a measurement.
{"formula": "BaAg2SiSe2S2", "space_group": "C2", "property": "large polarons", "method": {"name": "r²SCAN+rVV10, by Fröhlich's model and Feynman's solution of it, from the band masses, the Born charges and the vibrations at Γ, with the response to a field in r²SCAN", "program": "dft", "known_error": "In our tests on six simple semiconductors and halides, the electrons' coupling lay within 20% of the value that follows from measurements in five (listed by Devreese, arXiv:cond-mat/0004497) and was half of it in CuCl (whose measured phonon we took from memory), and holes, edges of d or f bands and compounds of Pb, Bi or Po weren't tested."}, "notes": ["Spin–orbit coupling is left out. Where an edge is made of the levels of Se, other than s levels, it can change that carrier's mass severalfold, and the other values change with the mass.", "Masses are in electron masses, at the polar phonons' energy from each band edge, and α is the Fröhlich coupling. The model leaves out short-range forces, which can trap a carrier whatever its α.", "Here k is in the reciprocal vectors of the cell that is given.", "The remaining notes are on the crystal's structure and ground state.", "r²SCAN+rVV10 puts Cu's and Ag's filled d levels too high, so such a compound's gap is typically 0.6 to 1.1 eV too narrow, and can close."], "caution": "Some of these results are doubtful; see the notes after them.", "structure": {"cell": {"a": 10.512, "b": 7.022, "c": 6.848, "beta": 129.98}, "sites": [["Ag", "4c", 0.1968, 0, 0.2116], ["Ba", "2a", 0, 0.4939, 0], ["Si", "2b", 0, 0.017, 0.5], ["Se", "4c", 0.1518, 0.817, 0.8416], ["S", "4c", 0.1547, 0.1906, 0.4742]], "relaxed_in": "r²SCAN+rVV10", "starting_structure": "a calculated one from the Open Quantum Materials Database"}, "values": {"electron_frohlich_coupling": 0.992, "electron_polaron_binding_meV": 21, "electron_polaron_mass_m_e": 0.29, "hole_frohlich_coupling": 1.27, "hole_polaron_binding_meV": 27, "hole_polaron_mass_m_e": 0.51, "mean_longitudinal_polar_phonon_meV": 21}, "ground_state": {"method": "r²SCAN+rVV10", "program": "dft", "energy_above_hull_meV_per_atom": 12, "magnetic_order": "none"}, "notes_on_the_results": {"notes": ["ε∞ is 6.17 and ε₀ is 11.3, and 1/ε∞ − 1/ε₀, as a mean over directions, is 0.0731. The longitudinal polar modes that screen most lie between 10 and 63 meV. One mean stands for them only roughly.", "Electrons, at Γ: the conductivity mass is 0.24, and α uses ⟨√m⟩² = 0.25. Summed over the polar modes, α is 0.99, and with a mean phonon of 21 meV the length √(ħ/2mω) is 26.9 Å. The polaron is bound by 21.1 meV, and its mass is 0.29.", "Holes, at the zone-boundary point k = (1, 0, 0): the conductivity mass is 0.41, and α uses ⟨√m⟩² = 0.41. Summed over the polar modes, α is 1.27, and with a mean phonon of 21 meV the length √(ħ/2mω) is 21.0 Å. The polaron is bound by 27.0 meV, and its mass is 0.51.", "With so narrow a calculated gap, ε∞ and a light band's mass can be far off, and the polarons' values with them."]}, "run_times": {"this_property": ["r²SCAN+rVV10 finite-difference Γ-point phonons with their ground state (8 atoms, 5×5×5 k-mesh): 58 s on 16 vCPUs (AMD EPYC).", "r²SCAN DFPT permittivity and Born charges with their ground state (8 atoms, 5×5×5 k-mesh, further k-points of its own for the field's response): 51 s on 16 vCPUs (Intel Xeon).", "r²SCAN+rVV10 single point with band energies, 2 runs (8 atoms, 5×5×5 k-mesh, bands at 105 k-points): 8 to 33 s each on 16 vCPUs.", "Together these used 40 vCPU-minutes."]}}